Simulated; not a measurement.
{"formula": "Y3AlVS7", "space_group": "P6_3", "property": "relaxed structure and formation energy", "method": {"name": "r²SCAN", "program": "dft", "known_error": "On compounds other than oxides and halides in our tests, it missed measured formation enthalpies by 0.06 eV per atom and volumes by 1.6% on average. Its competing phases and elements may have used any of our builds. Put on one zero, their energies agreed within 0.13 meV per atom in nine of ten, but about one magnetic run in fifty ended in another state."}, "notes": ["A learned potential took the relaxation's first steps, and DFT finished it. No distortion of lower symmetry was looked for, except any that an order of spins or orbitals brings, so the crystal may be unstable against one.", "The hull is built from a list of measured and predicted phases of these elements, in the same method. Most of those were relaxed by a learned potential and then loosely by DFT, which in a few left the potential's cell as it was.", "In our tests the cohesive energies of 22 transition metals missed by 0.4 eV per atom on average, and a compound carries its elements' errors in proportion.", "A label such as S1 counts that element's sites, in the structure's order.", "Our list of phases has no other structure of this formula, so none was compared.", "r²SCAN can choose the wrong magnetic order, or give one to a crystal that really has none."], "caution": "Some of these results are doubtful; see the notes after them.", "values": {"formation_energy_eV_per_atom": -2.005, "energy_above_hull_meV_per_atom": 0, "cohesive_energy_eV_per_atom": 5.45, "band_gap_eV": 1.41, "gap_is_direct": false, "least_direct_gap_eV": 1.43, "density_g_per_cm3": 3.82, "volume_Å3_per_atom": 20.6, "magnetic_order": "antiferromagnetic", "kind_of_order_is_decided_in_this_method": true, "net_moment_μB_per_formula_unit": 0.0, "dimensions_of_bonding": 3, "is_polar": true, "nearest_neighbours_Å": {"Al–S": 2.23, "V–S": 2.5, "Y–S": 2.75}, "neighbours": {"Y": "7 S at 2.75 to 2.99 Å and 1 V at 3.33 Å [2 more S at 3.84 to 3.90 Å]", "Al": "4 S (1 at 2.23 and 3 at 2.24 Å) [AlS₄ tetrahedron, angles 103 to 115°]", "V": "6 S (3 at 2.50 and 3 at 2.52 Å), 2 V at 3.08 Å and 3 Y at 3.33 Å [VS₆ octahedron, angles 86 to 94°]", "S1": "1 Al at 2.23 Å and 3 Y at 2.75 Å", "S2": "1 Al at 2.24 Å and 3 Y (1 at 2.77, 1 at 2.84 and 1 at 2.99 Å)", "S3": "2 V at 2.50 and 2.52 Å (76° apart) and 3 Y (1 at 2.77, 1 at 2.78 and 1 at 2.90 Å)"}, "shortest_distances_of_other_pairs_Å": {"Y–Al": 3.57}, "lowest_mixture_of_other_formulas": [{"formula": "Y3AlS6", "space_group": "Cmc2_1", "share_of_atoms": 0.833, "formation_energy_eV_per_atom": -2.131, "structure_is_by_analogy": true}, {"formula": "VS", "space_group": "P6_3/mmc", "share_of_atoms": 0.167, "formation_energy_eV_per_atom": -1.319, "structure_is_from": "the Materials Project"}], "energy_above_that_mixture_meV_per_atom": -9}, "structure": {"cell": {"a": 9.629, "c": 6.156}, "sites": [["Y", "6c", 0.1535, 0.3789, 0], ["Al", "2b", "1/3", "2/3", 0.4254], ["V", "2a", 0, 0, 0.3406], ["S", "2b", "1/3", "2/3", 0.788], ["S", "6c", 0.0919, 0.5712, 0.2707], ["S", "6c", 0.1029, 0.2365, 0.5932]], "relaxed_in": "r²SCAN", "before_relaxation": {"source": "a guess, made by putting other elements into another crystal's structure, and relaxing or resizing it with learned potentials", "space_group": "P6_3", "cell": {"a": 9.67, "c": 6.122}, "sites": [["Y", "6c", 0.1502, 0.379, 0], ["Al", "2b", "1/3", "2/3", 0.4238], ["V", "2a", 0, 0, 0.3383], ["S", "2b", "1/3", "2/3", 0.7875], ["S", "6c", 0.0935, 0.5743, 0.2686], ["S", "6c", 0.1017, 0.2381, 0.5894]]}}, "notes_on_the_results": {"notes": ["Through its 7 S, Y shares a face with 1 V, edges with 4 Y, 1 Al and 1 V, and corners with 6 Y, 2 Al and 1 V. Through its 4 S, Al shares edges with 3 Y, and corners with 6 Y. Through its 6 S, V shares faces with 3 Y and 2 V, edges with 3 Y, and corners with 3 Y.", "The formation energy is relative to hcp Y (ferromagnetic in r²SCAN, unlike the real metal; the moments lower that metal by about 40 meV per Y atom), fcc Al, bcc V and orthorhombic S₈.", "The relaxed crystal is itself among the listed phases, one built by analogy with a form of La₃AlVS₇.", "The band gap is indirect, from H to a point near k = (0.31, 0.35, 0.42). At their nearest, the two edges' k-points lie 0.09 Å⁻¹ apart. The least direct gap lies at a point near k = (0.31, 0.35, 0.46). Here k is in the reciprocal axes of the conventional cell.", "Without a U, the gap in r²SCAN of a compound with moments on an open d shell can be several times too narrow."]}, "run_times": {"relaxation_and_ground_state": ["The learned potential PET-OMat, first guess at the structure, which DFT may not use (24 atoms): 7 s on 4 vCPUs (Intel Xeon).", "r²SCAN single point, 2 runs (24 atoms): 18 s (45 k-points, light settings) and 35 s (36 k-points, spin-polarised) on 4 vCPUs (AMD EPYC).", "r²SCAN single point, 11 runs (spin-polarised): from 12 s (24 atoms, 45 k-points, light settings) to 53 s (48 atoms, 36 k-points, light settings) on 16 vCPUs (AMD EPYC), summing to 5.0 min.", "r²SCAN relaxation, 2 runs (24 atoms, spin-polarised): 22 s (36 k-points, 5 steps) and 30 s (45 k-points, 7 steps) on 16 vCPUs (AMD EPYC).", "r²SCAN single point with band energies, 3 runs (24 atoms, 96 k-points, spin-polarised): from 50 s (bands at 54 k-points) to 73 s (bands at 60 k-points) on 16 vCPUs (AMD EPYC), summing to 3.1 min.", "Together these used 2.5 vCPU-hours."]}}